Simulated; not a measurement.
{"formula": "SrAg2InSe4", "space_group": "I-42m", "property": "orbital make-up of the electronic states", "method": {"name": "r²SCAN+rVV10, with Löwdin's projections of the states", "program": "our DFT code", "known_error": "In our tests on 61 crystals, our DFT code and VASP agreed within 0.05 eV on a centre and 1 point on a share nine times in ten, but another choice of orbitals often changes a share by 10 to 60% of itself, and typically moves a centre by 0.1 eV, or by 0.3 for an early metal's d and 0.7 for a metal's p."}, "notes": ["Our DFT code projects the states on free atoms' orbitals, made orthogonal by Löwdin's method, and our own script averages over energy, so counts and shares are approximate.", "A shell's centre is the mean energy of the middle 80% of its filled states, over all its element's atoms, and its marks are the means around their 10% and 90% points. Its count includes its share of the bonds, so a formally empty shell has one too.", "Energies are from the Fermi level, and states are counted down to −12 eV, or −17 for In 5s, In 5p and Se 4p. A shell may have gaps between its marks, so its centre is a mean and needn't be a level. Weight in a distant band can pull a mark far out, and the centre too.", "Densities of states are of both spins, and are converged to about 5%, except beside narrow peaks and in dips. Those at the Fermi level are averaged over about 0.1 eV, so beside a steep edge they take in its tail.", "The rest of the states lies in shells that aren't named, such as most elements' outer s, or in no orbital, as between the atoms. Most metals' empty p shells aren't projected on, so their neighbours' counts and shares take in part of that weight.", "The empty d shell of Sr is projected on for the shares, and not for the counts.", "The d shell of Sr is wide enough to take in part of the neighbours' states, so its weight at the Fermi level can be too high.", "These states are calculated without spin–orbit coupling, which would split In 5p and Se 4p."], "values": {"filled_shells": {"Ag 4d": {"electrons_per_atom": 9.7, "centre_eV": -4.18, "lower_mark_eV": -5.2, "upper_mark_eV": -2.6}, "In 5s": {"electrons_per_atom": 1.0, "centre_eV": -6.4, "lower_mark_eV": -13.3, "upper_mark_eV": -3.5}, "In 5p": {"electrons_per_atom": 1.7, "centre_eV": null, "lower_mark_eV": null, "upper_mark_eV": -1.8}, "Se 4p": {"electrons_per_atom": 4.8, "centre_eV": -2.71, "lower_mark_eV": -5.3, "upper_mark_eV": -1.0}}, "states_at_the_fermi_level_per_eV_per_atom": 0.24, "mean_states_per_eV_per_atom_in_ranges_from_the_fermi_level": {"−1.5 to 0 eV": 0.47, "−0.3 to 0 eV": 0.22, "0 to 0.3 eV": 0.24, "0 to 1.5 eV": 0.087}, "shares_at_the_fermi_level_percent": {"Se 4p": 66, "Ag 4d": 22, "Sr 4d": 2, "In 5p": 2, "the rest": 7}, "states_at_the_fermi_level_per_eV_per_atom_of_its_element": {"Ag 4d": 0.21, "Sr 4d": 0.04, "In 5s": 0.009, "In 5p": 0.04, "Se 4p": 0.32}}, "structure": {"cell": {"a": 7.242, "c": 7.791}, "sites": [["Ag", "4d", 0, 0.5, 0.25], ["Sr", "2a", 0, 0, 0], ["In", "2b", 0, 0, 0.5], ["Se", "8i", 0.2061, 0.2061, 0.3042]], "relaxed_in": "r²SCAN+rVV10", "starting_structure": "a calculated one from the Alexandria database"}, "ground_state": {"method": "r²SCAN+rVV10", "program": "our DFT code", "energy_above_hull_meV_per_atom": 28, "magnetic_order": "none"}, "notes_on_the_results": {"notes": ["Part of In 5p lies far down, among the s bands, which pull its lower mark down to −12.9 eV, and can pull its centre too, which comes out at −5.87 eV, so neither is given as a value.", "Within 1.5 eV of the Fermi level the density of states, per eV and atom and averaged over about 0.1 eV, is highest (1.00) at −1.30 eV. Within 1.5 eV of the Fermi level it is lowest (0.010) at +1.20 eV."]}, "run_times": {"this_property": ["Our DFT code, r²SCAN+rVV10 single point with density of states, 2 runs (8 atoms, 7×7×7 k-mesh, 13×13×13 k-mesh for the density of states): 29 to 35 s each on 16 vCPUs (AMD EPYC).", "Of these, the runs added for the analysis of the shells (methods run: r²SCAN+rVV10) used 9.3 vCPU-minutes.", "Of these, the runs added for the analysis of the Fermi level (methods run: r²SCAN+rVV10) used 7.7 vCPU-minutes.", "A calculation may also rest on runs that weren't added for it."]}}